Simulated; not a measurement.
{"formula": "Y2MnCo2", "space_group": "Immm", "property": "altermagnetism and spin splitting", "method": {"name": "r²SCAN", "program": "dft", "known_error": "Its classing of a given order agreed with a second analysis for all 137 antiferromagnets in our tests, so it is as sure as the calculated order and structure."}, "notes": ["These values belong to the calculated collinear order, which may well not be the real one, and another order would have others.", "In the calculated order, spins are parallel out to 4.37 Å, and opposed in all of the Co–Mn pairs at 4.43 Å and in none of the Co–Co pairs at 4.64 Å. The real crystal's pattern can be another.", "The remaining notes are on the crystal's structure and ground state.", "r²SCAN puts the magnetic metals Cr, Fe and Co too low in energy beside many of their compounds, so one that has been made can seem unstable, most of all where that element is among its competing phases.", "r²SCAN can give a metal moments that are too large, or that the real one lacks, and can choose the wrong order."], "values": {"is_altermagnet": false, "largest_spin_moment_within_a_sphere_μB": 3.65}, "structure": {"cell": {"a": 4.026, "b": 5.46, "c": 8.566}, "sites": [["Y", "4i", 0, 0, 0.2945], ["Mn", "2b", 0, 0.5, 0.5], ["Co", "4g", 0, 0.2894, 0]], "relaxed_in": "r²SCAN", "starting_structure": "a calculated one from the Alexandria database"}, "ground_state": {"method": "r²SCAN", "program": "dft", "energy_above_hull_meV_per_atom": 57, "magnetic_order": "antiferromagnetic"}, "notes_on_the_results": {"notes": ["It isn't an altermagnet, since a translation takes one spin's atoms to the other's, which makes the two spins' bands the same at every k-point. None of the orders that were searched is one."]}}